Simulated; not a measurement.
{"formula": "ZnCo2O4", "space_group": "Fd-3m", "property": "the electronic and static permittivities, Born charges and optical vibrations at Γ", "method": {"name": "the dielectric response, starting from the crystal as relaxed in r²SCAN+D3", "program": "our DFT code", "run_in": "r²SCAN+D3", "as_run": ["Our DFT code calculated the response to a field and the vibrations at Γ by perturbation theory in r²SCAN+D3, for the relaxed crystal. The k-mesh may be coarse for the vibrations. It wasn't refined further, since a small error in their forces would change the static permittivity by under 4%."], "by_quantity": ["birefringence: r²SCAN+D3, of the electrons alone, at long wavelengths; in size", "refractive index: r²SCAN+D3, of the electrons alone, at long wavelengths"], "in_general": "Perturbation theory gives the electronic permittivity and, except in most magnets, the Born charges. Where it can't take the ground state's functional, another stands in. Harmonic vibrations give the ions' part. Against measurements, r²SCAN's electronic permittivity was typically 5% off (HSE06's 2%), at worst 31% high or 66% low, and the top frequency 3%. Across 120 crystals, r²SCAN's static permittivity was typically 4% off below 20, and 21% above. Our DFT code gives the electrons' response and force constants. A repeat uses VASP. Our own scripts take slopes where runs give only forces or Berry phases, impose symmetry and sum rules, find the modes, and apply Gonze and Lee's formulas."}, "caution": "Some of these results are doubtful; see the notes after them.", "values": {"electronic_permittivity": 6.81, "static_permittivity": 9.7, "refractive_index": 2.609, "birefringence": 0, "lowest_optical_vibration_at_Γ_in_cm⁻¹": 186, "highest_vibration_at_Γ_without_the_longitudinal_shift_in_cm⁻¹": 732, "highest_vibration_at_Γ_with_the_longitudinal_shift_in_cm⁻¹": 732}, "structure": {"origin_choice": 2, "cell": {"a": 8.04}, "sites": [["Zn", "8a", 0.125, 0.125, 0.125], ["Co", "16d", 0.5, 0.5, 0.5], ["O", "32e", 0.264, 0.264, 0.264]], "relaxed_in": "r²SCAN+D3", "starting_structure": "a calculated one from the Materials Project"}, "notes_on_the_results": {"notes": ["Our DFT code calculated the response to a field and the vibrations at Γ by perturbation theory in r²SCAN+D3, for the relaxed crystal. The k-mesh may be coarse for the vibrations. It wasn't refined further, since a small error in their forces would change the static permittivity by under 4%.", "Electronic permittivity ε∞, with the ions held: 6.81. Well below the gap and above the vibrations, the mean gives a refractive index of 2.609.", "Born charges in e, as means over directions: Zn +2.24, Co +2.30 (principal values +1.66, +1.66 and +3.57), O −1.71.", "Static permittivity, with the ions free and the cell held: 9.75. Of the 2.94 that the ions add to the mean, 1.64 comes from the vibration at 586 cm⁻¹ (kinetic energy 70% O and 30% Co), 0.81 from that at 205 cm⁻¹ (64% Zn, 26% Co and 11% O) and 0.32 from that at 672 cm⁻¹ (85% O and 13% Co). The polar vibrations' mean frequency, weighted by what each adds and taken over inverse squares, is 337 cm⁻¹.", "Optical vibrations at Γ, without the longitudinal shift, in cm⁻¹: 186 (×3), 205* (×3), 245 (×3), 377 (×2), 398* (×3), 472 (×3), 489, 503 (×2), 536 (×3), 539 (×2), 540 (×3), 586* (×3), 640 (×3), 672* (×3), 708, 732. Those marked * are infrared-active. The lowest one's kinetic energy is 94% Zn, and the highest one's 100% O. With the field that a long polar wave brings, the polar vibrations reach 707 cm⁻¹ at most, so the highest frequency is still the 732 of one that isn't polar."]}, "run_times": {"this_calculation": ["Our DFT code, r²SCAN+D3 DFPT Γ-point phonons, permittivity and Born charges with their ground state (14 atoms, 5×5×5 k-mesh, further k-points of its own for the field's response): 26 s on 16 vCPUs (AMD EPYC)."]}}